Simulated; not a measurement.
{"formula": "Tl2GeBr4", "space_group": "C2/m", "property": "spin–orbit splittings at the band edges", "method": {"name": "r²SCAN with spin–orbit coupling", "program": "dft", "known_error": "In our tests on 11 semiconductors with no atom heavier than tellurium, r²SCAN's split-off energies were typically 5% under the measured ones (in Carrier and Wei, arXiv:cond-mat/0403409), while its gaps are usually too narrow, and its spin splittings have had only one test against measurement (Sakano et al., arXiv:1205.3005)."}, "notes": ["The bands, and so the gap, were made self-consistent with spin–orbit coupling, with no atom moved.", "The crystal has an inversion, which with time reversal keeps every level twofold, so no band's spins are split.", "Coordinates of k are in the reciprocal axes of the conventional cell.", "The remaining notes are on the crystal's structure and ground state.", "Without spin–orbit coupling, the gap in r²SCAN+rVV10 of a halide of Tl or Pb is typically about 10% too narrow."], "values": {"r²SCAN_gap_without_the_coupling_eV": 1.84, "r²SCAN_gap_with_the_coupling_eV": 1.74, "valence_top_at": "zone-boundary point k = (1, 0, −0.5)", "conduction_bottom_at": "zone-boundary point k = (1, 0, −0.5)", "valence_spin_splitting_meV": 0, "valence_spin_splitting_coefficient_α_eV_Å": 0, "conduction_spin_splitting_meV": 0, "conduction_spin_splitting_coefficient_α_eV_Å": 0}, "structure": {"cell": {"a": 12.936, "b": 4.197, "c": 8.931, "beta": 116.94}, "sites": [["Tl", "4i", 0.3485, 0, 0.331], ["Ge", "2a", 0, 0, 0], ["Br", "4i", 0.0657, 0, 0.3431], ["Br", "4i", 0.3419, 0, 0.9441]], "relaxed_in": "r²SCAN+rVV10", "starting_structure": "a calculated one from the Alexandria database"}, "ground_state": {"method": "r²SCAN+rVV10", "program": "dft", "energy_above_hull_meV_per_atom": 27, "magnetic_order": "none"}, "notes_on_the_results": {"notes": ["Without the coupling, neither edge is a threefold level that lies clear of the other bands, so no split-off energy is given."]}, "run_times": {"this_property": ["r²SCAN single point, 2 runs (7 atoms): 8 s (48 k-points) and 17 s (200 k-points) on 4 vCPUs (Intel Xeon).", "r²SCAN single point with band energies, 2 runs (7 atoms, 48 k-points): 11 s (bands at 25 k-points) and 17 s (bands at 93 k-points) on 4 vCPUs (Intel Xeon).", "r²SCAN+SOC single point with band energies (7 atoms, 48 k-points, with a search for the band edges over many further k-points): 8 s on 16 vCPUs (Intel Xeon).", "Together these used 5.7 vCPU-minutes."]}}